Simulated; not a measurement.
{"film": "amorphous In–Ga–Zn oxide (In:Ga:Zn = 1:4:1)", "defect": "one added H", "method": "Plane-wave PAW DFT in VASP 6.6.1, with the potentials In_d, Ga_d_GW, Zn, O and H, at 450 eV, in a periodic amorphous cell of about 72 metal atoms, made self-consistent at the one k-point (¼, ¼, ¼). Each run begins with a rough one in PBEsol, which in a charged cell gives a BRMIX warning, as it starts from neutral atoms. Every run is a single point at a structure that r²SCAN relaxed in our DFT code, in a cell that a learned potential had quenched. A defect's structure is a minimum from a search about one site. It needn't be the lowest there, nor its charge the stable one. The cell has one defect for about 100 O, and a uniform background cancels any charge. Its O are matched to the perfect film's by the least movement, which also names any vacant site, and a distance from the defect is from the nearest of that site and its H. r²SCAN and LAK are meta-GGAs, and HSE06 is a screened hybrid. A quadrupole coupling, as NMR sees it, is C_Q = eQV_zz/h, where V_zz is the largest principal value in size of the electric field gradient at the nucleus, with the atoms at rest and no spin. η is that tensor's asymmetry, from 0 to 1, and near 1 the sign of C_Q means little. Q is 2.85783 for ²H, −25.58 for ¹⁷O, 772 for ¹¹⁵In, 107 for ⁷¹Ga and 122 for ⁶⁷Zn, in mb (Pyykkö, Mol. Phys. 116, 1328, 2018), the last good to 8%. The cores are frozen, so their polarisation is left out. The atoms described are any H, any hydroxyl's O, the nearest metal to any H on metal and, where electrons are trapped, the nearby metal or pair of metals whose spheres gain most s electrons in r²SCAN. Beside an H, those must also match the metals that hold the electrons in our DFT code. If that leaves no O or no metal, the most changed one is added, which is that within 4 Å whose 1s level the defect moves most, up or down. In, Ga and Zn count as bonded to O within 2.65, 2.35 and 2.5 Å, and to H within 2.45, 2.2 and 2.25, and H to O within 1.3.", "film's_making": "The film is modelled by 8 cubic, periodic and stoichiometric cells of 174 atoms, with no surface and no hydrogen of their own. A learned potential cooled each from a melt, at 10 K/ps from 1,900 to 700 K, at no pressure. r²SCAN relaxed the cells to zero pressure, though a cube keeps a shear stress of about 1 GPa, and aged them: it put a vacancy (neutral, and +2) or a proton at each O, or a hydride beside each metal atom, relaxed, undid that and relaxed again, and kept any form that was over 0.04 eV lower with no O–O or metal–metal bond. A wider search can still find lower ones. A sputtered or ALD film isn't made so, and its structure may differ.", "known_errors": "Against PySCF's r²SCAN with all electrons in 11 small molecules, the gradients at In, Ga and Zn were on average 10 to 12% too small with the usual potentials, and 2 to 4% with semicore ones, which free the next s and p shells. With either they were about 4% too small at O, and 3% too large at H. In four cells of amorphous InGaZnO₄, semicore potentials raised In's by 10%, Ga's by 9% and Zn's by 4%. No value here is corrected for that. In five defects' cells with the usual potentials, a cutoff of 600 eV or four k-points moved an element's in r²SCAN by under 1% on average. No larger cell was tried, and no second code has repeated a film.", "lab_check": "Against seven measured couplings of Zn, Ga and O in crystalline oxides and hydroxides, r²SCAN's median miss was 20%, which misses our bar of 15%, LAK's 20% and HSE06's 18%. r²SCAN's were 20 to 26% too small at three Ga, 43% at the one Zn, and up to 17% too large at three O. With semicore potentials, which we tried afterwards, its median miss was 18%. We found none at In or H, or in a film.", "series": "Quadrupole couplings: added H atoms in amorphous In–Ga–Zn oxide (In:Ga:Zn = 1:4:1)", "cell": {"name": "cell 6, site 145, from a search of the whole cell", "atoms_with_no_defect": "In12 Ga48 Zn12 O102", "side_Å": 13.08, "film's_density_g/cm³": 5.53}, "charge": "−1", "hydrogen_is": "a hydroxyl", "atoms_within_4_Å_of_the_defect_or_described_below,_by_their_numbers_in_this_cell,_xyz_in_Å": "H 174: 0.00 0.00 0.00; O 85: 0.29 0.19 0.91; O 173: 1.11 -2.09 -0.16; Ga 57: 1.70 1.41 1.04; O 117: -2.53 -0.01 -0.54; In 8: 0.33 -2.01 1.80; O 145: -0.59 0.28 -2.66; Ga 32: -2.46 1.76 0.31; O 151: -1.76 -2.27 1.49; Ga 54: -2.73 -1.85 -0.12; O 86: 1.87 2.73 -0.18; O 169: -1.40 -2.68 -1.49; Ga 42: -0.94 -1.49 -2.88; In 2: 3.00 -1.57 0.42; O 112: 3.25 0.39 1.04; Zn 71: -0.31 1.04 3.30; O 137: -2.11 2.34 -1.47; O 115: 2.58 0.61 -2.32; O 136: 1.21 2.01 2.70; O 74: -2.11 0.48 2.87; Ga 21: -2.61 0.80 -2.46; O 89: 0.38 -0.89 3.70; Ga 23: 2.40 2.39 -1.96; Ga 35: 0.61 1.09 -3.75; In 9: 0.74 -3.58 -1.54; In 10: -1.28 4.20 1.44", "about_this_form": ["Unlike most, this form came from a search of the whole cell, and its H lies within 3.5 Å of the site.", "Its H is bonded as at charge +1, and metals nearby trap the two further electrons. Except in Ga-rich films with no In, such forms nearly always lie over their site's form at +1 in HSE06, even with the Fermi level at the conduction edge.", "The film doesn't go back once this defect is undone, so its changes include a lasting rearrangement."], "nuclei": [{"nucleus": "²H of atom 174", "is": "a hydroxyl's H", "neighbours_(and_how_many_O_each_metal_has)": "nearest O at 0.970 and 2.38 Å; its O has Ga at 1.87 Å (4 O), In at 2.37 Å (6 O)", "C_Q_MHz": {"r²SCAN": 0.286, "LAK": 0.287, "HSE06": 0.288}, "η": {"r²SCAN": 0.07, "LAK": 0.07, "HSE06": 0.07}}, {"nucleus": "¹⁷O of atom 85", "is": "a hydroxyl's O", "neighbours_(and_how_many_O_each_metal_has)": "Ga at 1.87 Å (4 O), In at 2.37 Å (6 O); H at 0.970 Å", "from_the_defect_Å": 0.97, "in_the_perfect_film": "Ga at 1.82 Å (4 O), Zn at 2.00 Å (4 O), In at 2.12 Å (6 O)", "moved_from_there_Å": 0.28, "in_the_perfect_film_in_r²SCAN": {"C_Q_MHz": -4.36, "η": 0.91}, "C_Q_MHz": {"r²SCAN": -6.35, "LAK": -6.54, "HSE06": 6.4}, "η": {"r²SCAN": 0.99, "LAK": 0.94, "HSE06": 0.99}}, {"nucleus": "¹¹⁵In of atom 10", "is": "a metal with a share of the trapped electrons", "neighbours": "O at 2.25, 2.26, 2.28 and 2.28 Å; nearest metal Ga at 2.93 Å", "from_the_defect_Å": 4.62, "in_the_perfect_film": "O at 2.07, 2.13, 2.14, 2.15 and 2.20 Å; nearest metal Ga at 3.05 Å", "moved_from_there_Å": 0.38, "s_electrons_gained_in_r²SCAN": 0.15, "in_the_perfect_film_in_r²SCAN": {"C_Q_MHz": 179, "η": 0.77}, "C_Q_MHz": {"r²SCAN": 174, "LAK": -184, "HSE06": -189}, "η": {"r²SCAN": 0.98, "LAK": 0.93, "HSE06": 0.97}}, {"nucleus": "⁷¹Ga of atom 32", "is": "a metal with a share of the trapped electrons", "neighbours": "O at 1.90, 1.91 and 1.97 Å; nearest metal In at 2.93 Å", "from_the_defect_Å": 3.04, "in_the_perfect_film": "O at 1.84, 1.87, 1.87 and 1.90 Å; nearest metal Ga at 2.86 Å", "moved_from_there_Å": 0.32, "s_electrons_gained_in_r²SCAN": 0.06, "in_the_perfect_film_in_r²SCAN": {"C_Q_MHz": -18.9, "η": 0.27}, "C_Q_MHz": {"r²SCAN": 15.0, "LAK": 15.7, "HSE06": 15.8}, "η": {"r²SCAN": 0.54, "LAK": 0.46, "HSE06": 0.54}}], "other_atoms_within_4_Å": {"columns": "the atom (and its neighbours), its distance from the defect in Å, C_Q in MHz in the perfect film in r²SCAN, the same here in r²SCAN, LAK and HSE06, and η here in r²SCAN", "rows": ["O 173 (In3) 2.38 5.39 4.92 4.56 5.17 0.32", "Ga 57 (4 O) 2.44 -16.7 13.6 13.7 14.2 0.97", "O 117 (Ga3) 2.59 6.40 6.16 5.82 6.34 0.76", "In 8 (6 O) 2.72 -109 147 146 154 0.49", "O 145 (Ga3) 2.73 4.88 4.31 3.95 4.50 0.54", "O 151 (InGa2Zn) 3.23 -1.55 -1.46 -1.35 -1.62 0.54", "Ga 54 (5 O) 3.30 10.1 -14.7 -15.0 -15.4 0.49", "O 86 (Ga2Zn) 3.32 4.87 4.76 4.43 4.92 0.51", "O 169 (InGa2Zn) 3.37 2.19 2.15 2.08 2.17 0.92", "Ga 42 (4 O) 3.38 31.6 31.4 31.3 32.4 0.45", "In 2 (5 O) 3.41 133 163 161 171 0.30", "O 112 (InGa2) 3.44 6.68 6.67 6.29 6.86 0.12", "Zn 71 (4 O) 3.48 -18.5 -29.3 -29.6 -30.4 0.44", "O 137 (InGa2) 3.48 6.26 5.86 5.44 6.09 0.50", "O 115 (Ga2) 3.53 -4.80 -5.32 -4.95 -5.57 0.61", "O 136 (InGaZn) 3.57 4.63 4.57 4.27 4.76 0.25", "O 74 (Ga2Zn) 3.60 5.51 3.25 3.10 3.42 0.50", "Ga 21 (6 O) 3.67 17.9 17.7 17.9 18.3 0.67", "O 89 (InGaZn2, was InGaZn) 3.82 4.20 -1.56 -1.54 -1.60 0.94", "Ga 23 (4 O) 3.92 -14.9 14.9 14.9 15.5 0.84", "Ga 35 (4 O) 3.96 28.5 29.5 29.8 30.4 0.07", "In 9 (6 O) 3.97 -167 -146 -145 -151 0.79"]}, "run_times": ["r²SCAN ground state, with core levels and field gradients, in VASP, 2 runs (174 to 175 atoms): 579 to 616 s each on 16 vCPUs (Intel Xeon).", "LAK ground state, with core levels and field gradients, in VASP (175 atoms): 947 s on 16 vCPUs (Intel Xeon).", "HSE06 ground state, with core levels and field gradients, in VASP (175 atoms): 2,479 s on 16 vCPUs (Intel Xeon)."]}